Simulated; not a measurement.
{"molecule": "CuCl(CO)", "what": "How carbonylchlorocopper ionises, takes up an electron and breaks into ions, in the gas", "formula": "CClCuO", "ligands": {"CO": "carbonyl"}, "about": "Each species is calculated as one molecule in vacuum, in its lowest form found. Molecules are chosen to fill series, and some have never been made.", "series": ["The ions of MCl(CO), in the gas", "The ions of Cu(CO)X, in the gas", "The ions of CuClL (L neutral), in the gas", "Ions by the loss of Cl from MCl(CO), in the gas", "Ions by the loss of X from Cu(CO)X, in the gas", "Ions by the loss of Cl from CuClL (L neutral), in the gas", "Ions by the loss of CO from MCl(CO), in the gas", "Ions by the loss of CO from Cu(CO)X, in the gas", "Ions by the loss of L from CuClL (L neutral), in the gas"], "method": {"program": "PySCF 2.15.1, with density fitting. Our own code converges most of its orbitals, by direct minimisation, moves the atoms, and does some of its sums in a faster order.", "structures": "Relaxed in ωB97X-D3(BJ) and def2-TZVP (def2-SVP on C and H past 12 atoms), with core potentials beyond Kr, and with diffuse s and p functions for an anion. Differences of its forces gave the harmonic vibrations. Hirshfeld's charges and spins rest on spherical, spin-restricted Hartree–Fock atoms in their ground configurations, with fractional fillings.", "search": "A neutral's shapes, conformers and spins were searched with the learned potential OrbMol-v2, and then with DFT. Each ion was relaxed in its likely spins, first in def2-SVP, from the neutral's structure, from forms that the potential proposed and, with up to 8 atoms, from stretched and bent ones. It's the lowest form that any start reached, even if its bonds changed. Other isomers weren't searched for, and may lie lower.", "energies": "Differences of single points on those structures, with all electrons and scalar relativity (X2C), in x2c-TZVPPall with diffuse s, p and d functions (on H, x2c-TZVPall with a diffuse s). Each electronic state is the lowest found in ωB97X-D3(BJ), and the other methods start from it. Open shells are unrestricted, and so is a singlet where that was found to lower it. The main method is ωB97M-V, whose VV10 term is added after convergence, and B2GP-PLYP is a double hybrid. Each species has the spin that is lowest in ωB97M-V, unless all three other functionals put another lower. PBE0, and r²SCAN more so, tend to spread a hole or an extra electron too widely, which makes such ions too stable. An anion counts only if it holds its electron, in ωB97M-V and at its own structure, since the energy of one that doesn't depends on the basis.", "CCSD(T)": "On BHandHLYP's determinant of the same state, in x2c-QZVPPall with diffuse s to f functions (on H, x2c-TZVPPall with diffuse s and p). The empty orbitals are cut to the natural ones with fillings over about 10⁻⁴, and MP2 adds the rest. The valence is correlated, with the outer core of groups 1 to 12 and the filled d shell of groups 13 and 14. It isn't extrapolated to a complete basis.", "shared_terms": "Every method's value includes the same spin–orbit shift, from two-component X2C with Boettger's screening, in a split-valence basis, with 30% exact and 70% non-collinear Slater exchange, whose spin part is scaled where a transition metal's spin would otherwise change. In tests that scaling itself lowered a state by up to 0.14 eV (2% of an ionisation energy), and which states had it isn't recorded. The shift can also miss much of a degenerate level's lowering, which matters most in small radicals of heavy metals. Adiabatic values and thresholds are for 0 K, with the same unscaled zero-point energies. Vertical ones have none. An affinity is positive where the anion lies below the neutral.", "neutrals_whose_search_was_refined_in_PBE0-D3(BJ)_in_dft": ["CuCl(CO)", "CuCl", "CO"]}, "checks_against_measurements": ["On 24 measured vertical ionisation energies of transition metals' compounds (d⁰ and d¹⁰ halides and oxides, metallocenes and two carbonyls), ωB97M-V is off by a mean of 0.22 eV (2.3%), which passes the limit of 5% that was set beforehand, as do its trends. It had no case like this one, so this counts as unchecked.", "On 23 measured adiabatic ionisation energies of transition metals' compounds (small oxides, carbonyls, Cp compounds and three monofluorides), ωB97M-V is off by a mean of 0.22 eV (2.9%), which passes the limit of 5% that was set beforehand, as do its trends. It had no case like this one, so this counts as unchecked.", "On 36 measured adiabatic electron affinities of transition metals' compounds (mostly oxides and carbonyls, with only two halides), ωB97M-V is off by a mean of 0.20 eV (9.8%), which passes the limit of 12% that was set beforehand, as do its trends. It had no case like this one, so this counts as unchecked.", "On 14 measured vertical detachment energies (two thirds of them of metal halides' closed-shell anions), ωB97M-V is off by a mean of 0.13 eV (2.7%), but that is too few to judge. It gave no value for 1 more. Its mean signed error is -2.0%, and its largest is 0.22 eV. Its differences between related molecules are 17% off, and 5 of the 5 that are clearly not zero have the right sign. The other methods' mean errors are PBE0-D3(BJ) 11.1% on 14, r²SCAN-D4 15.0% on 14, B2GP-PLYP-D3(BJ) 5.4% on 14, CCSD(T) 1.2% on 14.", "On 16 measured thresholds of dissociative ionisation (of halomethanes, three hydrides and three carbonyls), ωB97M-V is off by a mean of 0.25 eV (2.1%), which passes the limit of 3% that was set beforehand, as do its trends. It had no case like this one, so this counts as unchecked.", "Vertical affinities and the other thresholds have no check of their own."], "check_of_the_search": "120 of these molecules, of up to 25 atoms, were drawn at random and calculated again from other starts, with twice the search. Of 63 main-group ones, 59 kept their ionisation energies and adiabatic affinity within 0.05 eV (about 0.5% of an ionisation energy), and in 1 a value changed by over 0.2 eV or only one search found the ion. Of 57 with a transition metal, 54 kept their ionisation energies and adiabatic affinity within 0.05 eV (about 0.5% of an ionisation energy), and in none a value changed by over 0.2 eV or only one search found the ion.", "check_in_a_second_code": "Psi4 1.11 repeated ωB97M-V's single points for 56 small molecules drawn at random, from its own first guess and with no search for the electronic state. Of 99 adiabatic ionisation energies and affinities, 88 agree within 0.02 eV (about 0.2% of an ionisation energy, or 1% of an affinity), and 9 differ by over 0.1 eV. In 8 of those Psi4's total energies are the higher, as they would be if it stopped in a higher state. The median difference is 0.3 meV. ", "doubts": ["Some of these results are doubtful; see the notes after them."], "ionisation": {"vertical_ionisation_energy": {"eV": {"ωB97M-V": 10.12, "PBE0-D3(BJ)": 10.07, "r²SCAN-D4": 10.1, "B2GP-PLYP-D3(BJ)": 10.21, "CCSD(T)": 10.19}, "agreement": "They agree on its sign, and span 0.14 eV (1% of ωB97M-V's).", "of_which_eV": {"spin–orbit": -0.05}}, "adiabatic_ionisation_energy": {"eV": {"ωB97M-V": 10.01, "PBE0-D3(BJ)": 9.97, "r²SCAN-D4": 10.06, "B2GP-PLYP-D3(BJ)": 10.18, "CCSD(T)": 10.24}, "agreement": "They agree on its sign, and span 0.27 eV (3% of ωB97M-V's).", "of_which_eV": {"zero-point": -0.02, "spin–orbit": -0.04}}, "the_ion's_relaxation_from_the_neutral's_structure_in_ωB97M-V_eV": -0.09, "the_orbital_that_is_emptied_in_ωB97M-V": {"percent_on": {"Cl 3p": 78, "Cu 3d": 18}, "rms_radius_Å": 1.5, "without_that_electron_it_is_a": "doublet"}}, "attachment": {"vertical_electron_affinity": {"eV": {"ωB97M-V": 0.42, "PBE0-D3(BJ)": 0.55, "r²SCAN-D4": 0.53, "B2GP-PLYP-D3(BJ)": 0.3, "CCSD(T)": 0.31}, "agreement": "They agree on its sign, and span 0.25 eV (60% of ωB97M-V's).", "of_which_eV": {"spin–orbit": 0.01}}, "adiabatic_electron_affinity": {"eV": {"ωB97M-V": 0.67, "PBE0-D3(BJ)": 0.79, "r²SCAN-D4": 0.77, "B2GP-PLYP-D3(BJ)": 0.54, "CCSD(T)": 0.56}, "agreement": "They agree on its sign, and span 0.25 eV (37% of ωB97M-V's).", "of_which_eV": {"zero-point": 0.06, "spin–orbit": 0.0}}, "anion's_vertical_detachment_energy": {"eV": {"ωB97M-V": 1.1, "PBE0-D3(BJ)": 1.23, "r²SCAN-D4": 1.2, "B2GP-PLYP-D3(BJ)": 0.97, "CCSD(T)": 0.95}, "agreement": "They agree on its sign, and span 0.28 eV (25% of ωB97M-V's).", "of_which_eV": {"spin–orbit": 0.0}}, "the_ion's_relaxation_from_the_neutral's_structure_in_ωB97M-V_eV": -0.19, "the_extra_electron's_orbital_in_the_relaxed_anion_in_ωB97M-V": {"percent_on": {"C 2p": 60, "O 2p": 22, "beyond the free atoms' filled and partly filled shells": 8}, "rms_radius_Å": 1.8, "without_that_electron_it_is_a": "singlet"}}, "breaking": {"a_threshold_is": "The least energy that an electron has to bring, for two parts at rest in their lowest forms. An ion can appear later than that, since no barrier or rate of breaking is calculated, and attachment happens only at the molecule's resonances, which aren't calculated either. A negative threshold means that the step gives out energy. To break a bond into neutrals or an ion pair, an electron usually has to excite the molecule first, which can take several eV more than the energy given. Only the breaks that are listed were calculated, and another, such as one within a ligand or the loss of H2 or HX, may need less.", "breaks": [{"parts": [{"species": "Cu(CO)", "name": "carbonylcopper", "spins": {"Cu(CO)": "doublet", "Cu(CO)⁺": "singlet", "Cu(CO)⁻": "singlet"}, "in_ωB97M-V_eV": {"adiabatic ionisation energy": 6.44, "adiabatic electron affinity, to Cu(CO)⁻ (as loosely held pieces)": 0.82}, "notes": ["Cu(CO)⁻ has 1 stretched or broken Cu–C bond (3.70 Å). Without the long bond, its pieces are Cu (Hirshfeld charge -0.89) and CO (Hirshfeld charge -0.11)."]}, {"species": "Cl", "name": "chlorine atom", "spins": {"Cl": "doublet", "Cl⁺": "triplet", "Cl⁻": "singlet"}, "in_ωB97M-V_eV": {"adiabatic ionisation energy": 12.99, "adiabatic electron affinity": 3.59}}], "thresholds": [{"bond dissociation energy at 0 K": "CuCl(CO) → Cu(CO) + Cl", "eV": {"ωB97M-V": 5.07, "PBE0-D3(BJ)": 4.9, "r²SCAN-D4": 5.08, "B2GP-PLYP-D3(BJ)": 5.11, "CCSD(T)": 5.21}, "agreement": "They agree on its sign, and span 0.31 eV (6% of ωB97M-V's).", "of_which_eV": {"zero-point": -0.09, "spin–orbit": -0.04}}, {"dissociative ionisation": "e⁻ + CuCl(CO) → Cu(CO)⁺ + Cl + 2 e⁻", "eV": {"ωB97M-V": 11.5, "PBE0-D3(BJ)": 11.65, "r²SCAN-D4": 12.15, "B2GP-PLYP-D3(BJ)": 11.67, "CCSD(T)": 11.67}, "agreement": "They agree on its sign, and span 0.65 eV (6% of ωB97M-V's).", "of_which_eV": {"zero-point": -0.04, "spin–orbit": -0.04}, "dissociation_energy_of_CuCl(CO)⁺_into_these_in_ωB97M-V_eV": 1.49}, {"dissociative ionisation": "e⁻ + CuCl(CO) → Cu(CO) + Cl⁺ + 2 e⁻", "eV": {"ωB97M-V": 18.05, "PBE0-D3(BJ)": 17.88, "r²SCAN-D4": 18.11, "B2GP-PLYP-D3(BJ)": 18.0, "CCSD(T)": 18.11}, "agreement": "They agree on its sign, and span 0.23 eV (1% of ωB97M-V's).", "of_which_eV": {"zero-point": -0.09, "spin–orbit": -0.01}, "dissociation_energy_of_CuCl(CO)⁺_into_these_in_ωB97M-V_eV": 8.04}, {"dissociative attachment": "e⁻ + CuCl(CO) → Cu(CO)⁻ (as loosely held pieces) + Cl", "eV": {"ωB97M-V": 4.25, "PBE0-D3(BJ)": 4.25, "r²SCAN-D4": 4.65, "B2GP-PLYP-D3(BJ)": 4.44, "CCSD(T)": 4.33}, "agreement": "They agree on its sign, and span 0.40 eV (9% of ωB97M-V's).", "of_which_eV": {"zero-point": -0.1, "spin–orbit": -0.04}, "dissociation_energy_of_CuCl(CO)⁻_into_these_in_ωB97M-V_eV": 4.91}, {"dissociative attachment": "e⁻ + CuCl(CO) → Cu(CO) + Cl⁻", "eV": {"ωB97M-V": 1.48, "PBE0-D3(BJ)": 1.38, "r²SCAN-D4": 1.51, "B2GP-PLYP-D3(BJ)": 1.6, "CCSD(T)": 1.68}, "agreement": "They agree on its sign, and span 0.30 eV (20% of ωB97M-V's).", "of_which_eV": {"zero-point": -0.09, "spin–orbit": 0.0}, "dissociation_energy_of_CuCl(CO)⁻_into_these_in_ωB97M-V_eV": 2.15}, {"ion pair": "e⁻ + CuCl(CO) → Cu(CO)⁺ + Cl⁻ + e⁻", "eV": {"ωB97M-V": 7.91, "PBE0-D3(BJ)": 8.13, "r²SCAN-D4": 8.58, "B2GP-PLYP-D3(BJ)": 8.17, "CCSD(T)": 8.15}, "agreement": "They agree on its sign, and span 0.67 eV (8% of ωB97M-V's).", "of_which_eV": {"zero-point": -0.04, "spin–orbit": 0.0}}]}, {"parts": [{"species": "CuCl", "name": "copper monochloride", "spins": {"CuCl": "singlet", "CuCl⁺": "doublet", "CuCl⁻": "doublet"}, "in_ωB97M-V_eV": {"adiabatic ionisation energy": 10.04, "adiabatic electron affinity": 1.28}}, {"species": "CO", "name": "carbon monoxide", "spins": {"CO": "singlet", "CO⁺": "doublet"}, "in_ωB97M-V_eV": {"adiabatic ionisation energy": 14.21}, "notes": ["No form of CO⁻ was found that holds its electron and lies less than 1 eV above CO, in ωB97X-D3(BJ) and without zero-point energy."]}], "thresholds": [{"bond dissociation energy at 0 K": "CuCl(CO) → CuCl + CO", "eV": {"ωB97M-V": 1.6, "PBE0-D3(BJ)": 1.83, "r²SCAN-D4": 2.26, "B2GP-PLYP-D3(BJ)": 1.92, "CCSD(T)": 1.89}, "agreement": "They agree on its sign, and span 0.66 eV (41% of ωB97M-V's).", "of_which_eV": {"zero-point": -0.08, "spin–orbit": 0.0}}, {"dissociative ionisation": "e⁻ + CuCl(CO) → CuCl⁺ + CO + 2 e⁻", "eV": {"ωB97M-V": 11.64, "PBE0-D3(BJ)": 11.77, "r²SCAN-D4": 12.09, "B2GP-PLYP-D3(BJ)": 12.04, "CCSD(T)": 12.03}, "agreement": "They agree on its sign, and span 0.45 eV (4% of ωB97M-V's).", "of_which_eV": {"zero-point": -0.09, "spin–orbit": -0.05}, "dissociation_energy_of_CuCl(CO)⁺_into_these_in_ωB97M-V_eV": 1.63}, {"dissociative ionisation": "e⁻ + CuCl(CO) → CuCl + CO⁺ + 2 e⁻", "eV": {"ωB97M-V": 15.81, "PBE0-D3(BJ)": 15.8, "r²SCAN-D4": 16.1, "B2GP-PLYP-D3(BJ)": 15.94, "CCSD(T)": 15.89}, "agreement": "They agree on its sign, and span 0.30 eV (2% of ωB97M-V's).", "of_which_eV": {"zero-point": -0.08, "spin–orbit": 0.0}, "dissociation_energy_of_CuCl(CO)⁺_into_these_in_ωB97M-V_eV": 5.8}, {"dissociative attachment": "e⁻ + CuCl(CO) → CuCl⁻ + CO", "eV": {"ωB97M-V": 0.32, "PBE0-D3(BJ)": 0.43, "r²SCAN-D4": 0.7, "B2GP-PLYP-D3(BJ)": 0.59, "CCSD(T)": 0.56}, "agreement": "They agree on its sign, and span 0.38 eV (119% of ωB97M-V's).", "of_which_eV": {"zero-point": -0.09, "spin–orbit": 0.0}, "dissociation_energy_of_CuCl(CO)⁻_into_these_in_ωB97M-V_eV": 0.99}, {"ion pair": "e⁻ + CuCl(CO) → CuCl⁻ + CO⁺ + e⁻", "eV": {"ωB97M-V": 14.54, "PBE0-D3(BJ)": 14.41, "r²SCAN-D4": 14.53, "B2GP-PLYP-D3(BJ)": 14.62, "CCSD(T)": 14.56}, "agreement": "They agree on its sign, and span 0.21 eV (1% of ωB97M-V's).", "of_which_eV": {"zero-point": -0.09, "spin–orbit": 0.0}}]}], "notes": ["In ωB97M-V the lowest dissociative ionisation here is e⁻ + CuCl(CO) → Cu(CO)⁺ + Cl + 2 e⁻, at 11.50 eV. Another is lower in r²SCAN-D4.", "In ωB97M-V the lowest dissociative attachment here is e⁻ + CuCl(CO) → CuCl⁻ + CO, at 0.32 eV. It's the lowest in the other methods too."]}, "structures": [{"species": "CuCl(CO)", "spin": "singlet", "in_ωB97X-D3(BJ)": {"parts": [{"part": "Cu", "count": 1, "Hirshfeld_charge_e": 0.38}, {"part": "Cl", "count": 1, "distances_Å": {"Cu–Cl": 2.085}, "Hirshfeld_charge_e": -0.43}, {"part": "CO", "count": 1, "distances_Å": {"Cu–C": 1.825}, "Hirshfeld_charge_e": 0.05}], "angles_degrees": {"C–Cu–Cl": [180]}, "zero_point_energy_eV": 0.247, "harmonic_wavenumbers_cm⁻¹": "75 77 347 364 366 482 2269", "atoms_Å": "Cu 0.000 0.000 0.000; Cl 1.952 -0.175 0.711; C -1.709 0.153 -0.624; O -2.761 0.247 -1.008"}}, {"species": "CuCl(CO)⁺", "spin": "doublet", "⟨S²⟩_in_ωB97M-V": 0.76, "starts_relaxed": {"by the learned potential": 18, "by DFT": 5}, "in_ωB97X-D3(BJ)": {"parts": [{"part": "Cu", "count": 1, "Hirshfeld_charge_e": 0.63, "Hirshfeld_spin": 0.27}, {"part": "Cl", "count": 1, "distances_Å": {"Cu–Cl": 2.088}, "Hirshfeld_charge_e": 0.14, "Hirshfeld_spin": 0.72}, {"part": "CO", "count": 1, "distances_Å": {"Cu–C": 1.967}, "Hirshfeld_charge_e": 0.23, "Hirshfeld_spin": 0.01}], "angles_degrees": {"C–Cu–Cl": [160]}, "zero_point_energy_eV": 0.226, "harmonic_wavenumbers_cm⁻¹": "48 290 290 304 359 2362", "atoms_Å": "Cu 0.000 0.000 0.000; Cl 0.275 -0.532 -2.000; C 0.387 0.668 1.809; O 0.618 1.045 2.830"}}, {"species": "CuCl(CO)⁻", "spin": "doublet", "⟨S²⟩_in_ωB97M-V": 0.75, "starts_relaxed": {"by the learned potential": 14, "by DFT": 5}, "in_ωB97X-D3(BJ)": {"parts": [{"part": "Cu", "count": 1, "Hirshfeld_charge_e": 0.11, "Hirshfeld_spin": 0.22}, {"part": "Cl", "count": 1, "distances_Å": {"Cu–Cl": 2.164}, "Hirshfeld_charge_e": -0.56, "Hirshfeld_spin": 0.02}, {"part": "CO", "count": 1, "distances_Å": {"Cu–C": 1.861}, "Hirshfeld_charge_e": -0.56, "Hirshfeld_spin": 0.76}], "angles_degrees": {"C–Cu–Cl": [171]}, "zero_point_energy_eV": 0.183, "harmonic_wavenumbers_cm⁻¹": "84 89 178 305 433 1857", "atoms_Å": "Cu 0.000 0.000 0.000; Cl 2.072 0.236 0.577; C -1.779 -0.444 -0.316; O -2.860 -0.335 -0.798"}}], "notes_on_the_results": {"doubts": ["ωB97M-V is 0.38 eV from CCSD(T) for e⁻ + CuCl(CO) → CuCl⁺ + CO + 2 e⁻, so the main value is unsure.", "The methods disagree on the spin of Cu(CO)⁻: the triplet is lower in r²SCAN-D4, by up to 0.06 eV. The relaxed Cu(CO)⁻ is taken as the singlet in every method."]}, "run_times": ["ωB97X-D3(BJ) relaxations of a neutral species, with its vibrations, and its single points in four functionals and with spin–orbit coupling, and its ions at that structure, its Hartree–Fock orbitals and its dipole in small fields, in PySCF, 5 runs (1 to 4 atoms): 20 to 272 s each on 4 vCPUs (AMD EPYC).", "CCSD(T) in a quadruple-zeta basis, in PySCF, 6 runs (4 atoms): 125 to 660 s each on 16 vCPUs (AMD EPYC).", "search over the ions' shapes, conformers and spins, with the learned potential OrbMol-v2, 2 runs (3 to 4 atoms): 20 to 24 s each on 4 vCPUs (AMD EPYC).", "ωB97X-D3(BJ) relaxations of a cation, with its vibrations, and its single points in four functionals and with spin–orbit coupling, in PySCF, 5 runs (1 to 4 atoms): 14 to 375 s each on 4 vCPUs (AMD EPYC).", "ωB97X-D3(BJ) relaxations of an anion, with its vibrations, and its single points in four functionals and with spin–orbit coupling, in PySCF, 4 runs (1 to 4 atoms): 13 to 353 s each on 4 vCPUs (AMD EPYC, Intel Xeon).", "search over shapes, conformers and spins, with the learned potential OrbMol-v2 (3 atoms): 13 s on 4 vCPUs (AMD EPYC).", "CCSD(T) in a quadruple-zeta basis, in PySCF, 9 runs (2 to 3 atoms): 33 to 184 s each on 8 vCPUs (AMD EPYC).", "CCSD(T) in a quadruple-zeta basis, in PySCF, 5 runs (1 to 2 atoms): 6 to 11 s each on 4 vCPUs (AMD EPYC).", "ωB97X-D3(BJ) relaxations of an anion, in PySCF (2 atoms): 14 s on 4 vCPUs (AMD EPYC)."]}